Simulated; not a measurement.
{"formula": "NaFe(SO4)2", "space_group": "C2/m", "property": "magnetic ordering temperature, exchange couplings and magnons", "method": {"name": "r²SCAN+U (U = 2.5 eV on Fe) fit to collinear orders' energies, with a classical Monte Carlo", "program": "The DFT code and UppASD 6.0.2", "known_error": "On oxides and fluorides with a U it was mostly too low, and came within a quarter of the measured ordering temperature for 7 of 9 in our first test but only 1 of 11 in a second, where it gave 0.1 to 2 times the measured one, and it was far too high for a ferromagnetic iodide."}, "notes": ["These values belong to the calculated collinear order, which may well not be the real one, and another order would have others.", "The couplings are from the energies of collinear orders, with the relaxed crystal held. 10 runs were made, in cells of up to 24 atoms. The k-meshes have 30 to 45 points.", "The model leaves out anisotropy, which can hold a collinear order against a small gain.", "The Curie–Weiss temperature is much rougher than an ordering temperature, and can have the wrong sign where couplings compete.", "A coupling's neighbours are the number of such pairs that an atom of its first site has, on average.", "With the same couplings, quantum spins S would have mean-field and Curie–Weiss temperatures (S + 1)/S times as large as these classical ones.", "With a U the couplings and magnons may still be too strong. Classical spins order too low, which can hide that in the temperature.", "The remaining notes are on the crystal's structure and ground state.", "In our tests on oxides, the gap in r²SCAN with a U missed measured ones by 0.5 eV on average, and was about as often too wide as too narrow.", "r²SCAN+U can choose the wrong magnetic order, or give one to a crystal that really has none."], "caution": "Some of these results are doubtful; see the notes after them.", "structure": {"cell": {"a": 8.019, "b": 5.2, "c": 7.09, "beta": 91.52}, "sites": [["Na", "2a", 0, 0, 0], ["Fe", "2c", 0, 0, 0.5], ["S", "4i", 0.3601, 0, 0.723], ["O", "4i", 0.2406, 0, 0.5599], ["O", "4i", 0.2824, 0, 0.9036], ["O", "8j", 0.0313, 0.2672, 0.2947]], "relaxed_in": "r²SCAN+U (U = 2.5 eV on Fe)", "starting_structure": "a calculated one from the Materials Project"}, "values": {"neel_temperature_K": null, "mean_field_temperature_K": null, "curie_weiss_temperature_K": -49, "model_keeps_the_order": false, "magnon_bandwidth_meV": null, "mean_spins_with_what_they_induce_μB": {"Fe": 5.0}, "chief_couplings": [{"pair": "Fe–Fe", "distance_Å": 4.78, "neighbours": 4, "spins": "half opposed", "J_meV": -1.19}, {"pair": "Fe–Fe", "distance_Å": 5.2, "neighbours": 2, "spins": "opposed", "J_meV": -3.93}, {"pair": "Fe–Fe", "distance_Å": 7.09, "neighbours": 2, "spins": "parallel", "J_meV": 0.0}, {"pair": "Fe–Fe", "distance_Å": 8.46, "neighbours": 4, "spins": "half opposed", "J_meV": 0.0}, {"pair": "Fe–Fe", "distance_Å": 8.79, "neighbours": 4, "spins": "opposed", "J_meV": 0.0}]}, "ground_state": {"method": "r²SCAN+U", "program": "dft", "energy_above_hull_meV_per_atom": 0, "magnetic_order": "antiferromagnetic"}, "notes_on_the_results": {"notes": ["They are fitted to E = −Σ J e·e over pairs of unit vectors, so a positive J favours parallel spins. There are 5 couplings, out to 8.8 Å, which take in those of longer bonds. The fit has no separate term for 2 bonds within that reach. They have as many terms as there are energies, so nothing tests the fit.", "All of one atom's couplings add up to: Fe +7.86 meV. In such a sum each counts as positive where it favours this order. In the model, parallel spins lie 10 meV per spin above this order, with the structure held.", "Cooled in UppASD, the model ends in a spiral or canted state, 0.18 meV per spin below this order. That gain is 4.4% of the cooled state's energy. In that state the Fe–Fe pairs at 4.78 Å that are parallel in this order have a mean cosine of −0.10, and the Fe–Fe pairs at 4.78 Å that are opposed in this order have a mean cosine of −0.21.", "In a classical Monte Carlo (UppASD) the cooled state orders at 5.1 K, against 32 K in mean field. Since that state isn't the collinear order that was calculated, neither of its temperatures is given as a value. In one direction its order has next to no stiffness, since its layers or chains are hardly coupled or since couplings cancel, and a lone layer or chain of such spins never quite orders. So the Monte Carlo's figure is only an estimate: the temperature at which the order spreads across the finite sample that was simulated, or across one of its layers. Whether and where the real crystal orders would depend on its anisotropy and on quantum fluctuations, which are left out."]}, "run_times": {"this_property": ["r²SCAN+U single point, 4 runs (24 atoms, spin-polarised): from 8 s (32 k-points) to 11 s (45 k-points) on 16 vCPUs (AMD EPYC), summing to 39 s.", "r²SCAN+U single point, 6 runs (24 atoms, spin-polarised): from 16 s to 22 s (both of those: 36 k-points) on 4 vCPUs (AMD EPYC), summing to 1.9 min.", "UppASD, classical Heisenberg Monte Carlo temperature scan with the model's ground state (2 spins and 16 couplings per cell, supercells of some thousands of spins): 43 s on 16 vCPUs (AMD EPYC).", "Together these used 29 vCPU-minutes."]}}